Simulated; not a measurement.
{"formula": "Hg2BrF2", "space_group": "P-1", "property": "orbital make-up of the electronic states", "method": {"name": "r²SCAN+rVV10, with Löwdin's projections of the states", "program": "our DFT code", "known_error": "In our tests on 61 crystals, our DFT code and VASP agreed within 0.05 eV on a centre and 1 point on a share nine times in ten, but another choice of orbitals often changes a share by 10 to 60% of itself, and typically moves a centre by 0.1 eV, or by 0.3 for an early metal's d and 0.7 for a metal's p."}, "notes": ["Our DFT code projects the states on free atoms' orbitals, made orthogonal by Löwdin's method, and our own script averages over energy, so counts and shares are approximate.", "A shell's centre is the mean energy of the middle 80% of its filled states, over all its element's atoms, and its marks are the means around their 10% and 90% points. Its count includes its share of the bonds, so a formally empty shell has one too.", "What a shell has below the lowest energy that is counted, as in the 2s bands of N, O and F, is left out, so its count can be short.", "Energies are from the valence-band top, and states are counted down to −12 eV, or −17 for Hg 5d. A shell may have gaps between its marks, so its centre is a mean and needn't be a level. Weight in a distant band can pull a mark far out, and the centre too.", "The shares of the highest filled and the lowest empty state are means over any states that are degenerate with them. Those within 0.3 eV can differ, since a flatter band nearby can outweigh that state.", "These states are calculated without spin–orbit coupling, which would split Br 4p and Hg 5d.", "The remaining notes are on the crystal's structure and ground state.", "The gap of a halide in r²SCAN+rVV10 is typically 25 to 35% too narrow, by our tests."], "caution": "Some of these results are doubtful; see the notes after them.", "values": {"filled_shells": {"Hg 5d": {"electrons_per_atom": 9.9, "centre_eV": -5.02, "lower_mark_eV": -6.2, "upper_mark_eV": -3.1}, "Br 4p": {"electrons_per_atom": 5.5, "centre_eV": -1.53, "lower_mark_eV": -4.3, "upper_mark_eV": -0.3}, "F 2p": {"electrons_per_atom": 5.7, "centre_eV": -3.37, "lower_mark_eV": -5.9, "upper_mark_eV": -1.6}}, "shares_within_0.3_eV_of_the_valence_band_top_percent": {"Br 4p": 66, "F 2p": 8, "Hg 5d": 8, "the rest": 17}, "shares_within_0.3_eV_of_the_conduction_band_bottom_percent": {"Br 4p": 21, "F 2p": 6, "Hg 5d": 4, "the rest": 69}, "shares_of_the_highest_filled_state_percent": {"Br 4p": 54, "F 2p": 10, "Hg 5d": 8, "the rest": 29}, "shares_of_the_lowest_empty_state_percent": {"Br 4p": 22, "F 2p": 5, "Hg 5d": 4, "the rest": 69}}, "structure": {"cell": {"a": 3.997, "b": 6.711, "c": 8.417, "alpha": 108.21, "beta": 96.29, "gamma": 105.24}, "sites": [["Hg", "2i", 0.0979, 0.4851, 0.3583], ["Hg", "2i", 0.3215, 0.1894, 0.9237], ["Br", "2i", 0.2201, 0.9589, 0.3172], ["F", "2i", 0.1928, 0.8017, 0.9144], ["F", "2i", 0.4622, 0.5014, 0.1793]], "relaxed_in": "r²SCAN+rVV10", "starting_structure": "a calculated one from the Alexandria database"}, "ground_state": {"method": "r²SCAN+rVV10", "program": "our DFT code", "energy_above_hull_meV_per_atom": 20, "magnetic_order": "none"}, "notes_on_the_results": {"notes": ["The rest of the states lies in shells that aren't named, such as most elements' outer s, or in no orbital, as between the atoms. At the conduction-band bottom it is so large that the named shells are a poor description. Most metals' empty p shells aren't projected on, so their neighbours' counts and shares take in part of that weight.", "The remaining notes are on the crystal's structure and ground state.", "The crystal's relaxation moved far from the starting structure.", "The crystal's strongest bonds, judged by their lengths, formed chains before its relaxation, and now form a three-dimensional network."]}, "run_times": {"this_property": ["Our DFT code, r²SCAN+rVV10 single point with density of states (10 atoms, 112 k-points, 945-point k-mesh for the density of states): 68 s on 16 vCPUs (Intel Xeon)."]}}